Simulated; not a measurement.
{"formula": "KTlSrCl6", "space_group": "P-31c", "property": "orbital make-up of the electronic states", "method": {"name": "r²SCAN+rVV10, with Löwdin's projections of the states", "program": "our DFT code", "known_error": "In our tests on 61 crystals, our DFT code and VASP agreed within 0.05 eV on a centre and 1 point on a share nine times in ten, but another choice of orbitals often changes a share by 10 to 60% of itself, and typically moves a centre by 0.1 eV, or by 0.3 for an early metal's d and 0.7 for a metal's p."}, "notes": ["Our DFT code projects the states on free atoms' orbitals, made orthogonal by Löwdin's method, and our own script averages over energy, so counts and shares are approximate.", "A shell's centre is the mean energy of the middle 80% of its filled states, over all its element's atoms, and its marks are the means around their 10% and 90% points. Its count includes its share of the bonds, so a formally empty shell has one too.", "Energies are from the valence-band top, and states are counted down to −17 eV. A shell may have gaps between its marks, so its centre is a mean and needn't be a level. Weight in a distant band can pull a mark far out, and the centre too.", "The shares of the highest filled and the lowest empty state are means over any states that are degenerate with them. Those within 0.3 eV can differ, since a flatter band nearby can outweigh that state.", "The rest of the states lies in shells that aren't named, such as most elements' outer s, or in no orbital, as between the atoms. Most metals' empty p shells aren't projected on, so their neighbours' counts and shares take in part of that weight.", "The empty d shell of Sr is projected on for the shares, and not for the counts.", "The d shell of Sr is wide enough to take in part of the neighbours' states, so its weight in the filled states can be too high.", "These states are calculated without spin–orbit coupling, which would split Tl 6p.", "The remaining notes are on the crystal's structure and ground state.", "The gap of a halide in r²SCAN+rVV10 is typically 25 to 35% too narrow, by our tests."], "structure": {"cell": {"a": 7.191, "c": 12.611}, "sites": [["K", "2b", 0, 0, 0], ["Tl", "2c", "1/3", "2/3", 0.25], ["Sr", "2d", "2/3", "1/3", 0.25], ["Cl", "12i", 0.0302, 0.3789, 0.1304]], "relaxed_in": "r²SCAN+rVV10", "starting_structure": "a calculated one from the Alexandria database"}, "values": {"filled_shells": {"K 3p": {"electrons_per_atom": 6.0, "centre_eV": -10.84, "lower_mark_eV": -10.9, "upper_mark_eV": -10.8}, "Tl 6s": {"electrons_per_atom": 1.0, "centre_eV": -5.3, "lower_mark_eV": -12.2, "upper_mark_eV": -4.7}, "Tl 6p": {"electrons_per_atom": 1.3, "centre_eV": null, "lower_mark_eV": null, "upper_mark_eV": -1.9}, "Cl 3p": {"electrons_per_atom": 5.6, "centre_eV": -0.84, "lower_mark_eV": -2.3, "upper_mark_eV": -0.1}}, "shares_within_0.3_eV_of_the_valence_band_top_percent": {"Cl 3p": 97, "Sr 4d": 1, "the rest": 2}, "shares_within_0.3_eV_of_the_conduction_band_bottom_percent": {"Tl 6s": 46, "Cl 3p": 45, "Sr 4d": 3, "the rest": 6}, "shares_of_the_highest_filled_state_percent": {"Cl 3p": 99, "the rest": 1}, "shares_of_the_lowest_empty_state_percent": {"Tl 6s": 41, "Cl 3p": 39, "Sr 4d": 2, "the rest": 17}}, "ground_state": {"method": "r²SCAN+rVV10", "program": "our DFT code", "energy_above_hull_meV_per_atom": 43, "magnetic_order": "none"}, "notes_on_the_results": {"notes": ["Part of Tl 6p lies far down, among the s bands, which pull its lower mark down to −13.5 eV, and can pull its centre too, which comes out at −6.29 eV, so neither is given as a value.", "The highest energy at which K 3p holds most of the states is −10.82 eV, and the next band begins 1.10 eV above that."]}, "run_times": {"this_property": ["Our DFT code, r²SCAN+rVV10 single point with density of states, 2 runs (18 atoms, 48 k-points, 405-point k-mesh for the density of states): 37 to 39 s each on 16 vCPUs (Intel Xeon).", "Of these, the runs added for the analysis of the shells (methods run: r²SCAN+rVV10) used 9.9 vCPU-minutes.", "Of these, the runs added for the analysis of the band edges (methods run: r²SCAN+rVV10) used 10 vCPU-minutes.", "A calculation may also rest on runs that weren't added for it."]}}